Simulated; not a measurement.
{"series": "Binding of HO₂⁻, to give In(III) with n × peroxide, at a net charge of +3 − n", "what_changes": "the number of ligands, n", "about": "These values are gathered from the members' own records, and the series may have further members that aren't given here. A pair of members is compared in the methods that have both. The methods disagree on it if two put it in opposite orders, each by more than any stated margin, and it's otherwise too close to tell if one is within that margin. Signs are counted likewise. A percentage is null where the mean size is within the margin. Agreement between methods doesn't show that they're right.", "quantities": [{"quantity": "log₁₀ K of binding, with 12 outer waters", "methods_and_checks": ["Single points in def2-TZVPD and SMD water, with any CCSD(T) in a local approximation (DLPNO) and near its basis limit, on B3LYP-D4's structures and vibrations of the lowest forms that a learned potential proposed, at 25 °C. Any CCSD(T) has ωB97M-V's outer waters. All methods share their arrangements, which scatter by about 6 kJ/mol a solute, so small differences between members may be chance. Against 553 binding constants that were measured, or follow from measured constants, ωB97M-V's values with 12 outer waters were 2.5 powers of ten off on average (50% of their mean size), with a mean error of +1.8. The other methods' average misses were: PBE0-D3(BJ) 3.3, r²SCAN-D4 2.9, CCSD(T) 2.5 (on 131). Between like-charged cases that differ only in the ion or the ligand, the 2741 changes were off by 67% of their measured mean size, and 92% of the 1754 of a power of ten or more had the right sign. Within one oxidation state, the 2708 changes were off by 67% of their measured mean size, and 92% of the 1736 of a power of ten or more had the right sign. The check of ωB97M-V, whose marks were 2 powers of ten, 50% and 85%, was missed."], "members": [{"member": "n = 1", "note": "[In(H₂O)₆]³⁺ + HO₂⁻ ⇌ [In(HO₂)(H₂O)₅]²⁺ + H₂O.", "ωB97M-V": 7.1, "PBE0-D3(BJ)": 7.3, "r²SCAN-D4": 6.5, "CCSD(T)": 8.7}, {"member": "n = 2", "note": "[In(HO₂)(H₂O)₅]²⁺ + HO₂⁻ ⇌ [In(HO₂)₂(H₂O)₄]⁺ + H₂O. Its record lists a doubt.", "ωB97M-V": 3.7, "PBE0-D3(BJ)": 1.8, "r²SCAN-D4": 2.2}, {"member": "n = 3", "note": "[In(HO₂)₂(H₂O)₄]⁺ + HO₂⁻ ⇌ [In(HO₂)₃(H₂O)₃] + H₂O. Its record lists a doubt.", "ωB97M-V": 2.8, "PBE0-D3(BJ)": 4.2, "r²SCAN-D4": 3.0}], "agreement": {"margin": 0.5, "all methods": {"on_each_member's_sign": {"agree": 3, "disagree": 0}, "on_each_pair's_order": {"agree": 2, "disagree": 1}}, "PBE0-D3(BJ) against ωB97M-V": {"on_each_member's_sign": {"agree": 3, "disagree": 0}, "on_each_pair's_order": {"agree": 2, "disagree": 1}, "mean_difference": -0.1, "mean_absolute_difference_as_percent_of_the_mean_size": 25.7, "mean_absolute_difference_in_changes_between_members_as_percent_of_their_mean_size": 76.7}, "r²SCAN-D4 against ωB97M-V": {"on_each_member's_sign": {"agree": 3, "disagree": 0}, "on_each_pair's_order": {"agree": 2, "disagree": 1}, "mean_difference": -0.633, "mean_absolute_difference_as_percent_of_the_mean_size": 16.9, "mean_absolute_difference_in_changes_between_members_as_percent_of_their_mean_size": 39.5}}}, {"quantity": "log₁₀ K of binding, with no outer waters", "methods_and_checks": ["Single points in def2-TZVPD and SMD water, with any CCSD(T) in a local approximation (DLPNO) and near its basis limit, on B3LYP-D4's structures and vibrations of the lowest forms that a learned potential proposed, at 25 °C. Each species' form was chosen by ωB97M-V, allowing for outer waters, and so needn't be its lowest without them, or in another method. Against 553 binding constants that were measured, or follow from measured constants, ωB97M-V's values with no outer waters were 9.3 powers of ten off on average (185% of their mean size), with a mean error of +9.3. The other methods' average misses were: PBE0-D3(BJ) 10.0, r²SCAN-D4 10.1, LC-ωPBE-D3(BJ) 10.4, CCSD(T) 9.1 (on 188). Between like-charged cases that differ only in the ion or the ligand, the 2741 changes were off by 121% of their measured mean size, and 93% of the 1754 of a power of ten or more had the right sign. Within one oxidation state, the 2708 changes were off by 120% of their measured mean size, and 93% of the 1736 of a power of ten or more had the right sign. The check of ωB97M-V, whose marks were 2 powers of ten, 50% and 85%, was missed."], "members": [{"member": "n = 1", "note": "[In(H₂O)₆]³⁺ + HO₂⁻ ⇌ [In(HO₂)(H₂O)₅]²⁺ + H₂O.", "ωB97M-V": 17.4, "PBE0-D3(BJ)": 18.1, "r²SCAN-D4": 19.0, "LC-ωPBE-D3(BJ)": 17.0, "CCSD(T)": 19.0}, {"member": "n = 2", "note": "[In(HO₂)(H₂O)₅]²⁺ + HO₂⁻ ⇌ [In(HO₂)₂(H₂O)₅]⁺. Its record lists a doubt.", "ωB97M-V": 12.2, "PBE0-D3(BJ)": 11.6, "r²SCAN-D4": 14.3, "LC-ωPBE-D3(BJ)": 10.3, "CCSD(T)": 12.5}, {"member": "n = 3", "note": "[In(HO₂)₂(H₂O)₅]⁺ + HO₂⁻ ⇌ [In(HO₂)₃(H₂O)₃] + 2 H₂O. Its record lists a doubt.", "ωB97M-V": 15.2, "PBE0-D3(BJ)": 16.8, "r²SCAN-D4": 15.9, "LC-ωPBE-D3(BJ)": 16.5, "CCSD(T)": 16.9}], "agreement": {"margin": 0.5, "all methods": {"on_each_member's_sign": {"agree": 3, "disagree": 0}, "on_each_pair's_order": {"agree": 2, "disagree": 0, "too_close_to_tell": 1}}, "PBE0-D3(BJ) against ωB97M-V": {"on_each_member's_sign": {"agree": 3, "disagree": 0}, "on_each_pair's_order": {"agree": 3, "disagree": 0}, "mean_difference": 0.567, "mean_absolute_difference_as_percent_of_the_mean_size": 6.5, "mean_absolute_difference_in_changes_between_members_as_percent_of_their_mean_size": 42.3}, "r²SCAN-D4 against ωB97M-V": {"on_each_member's_sign": {"agree": 3, "disagree": 0}, "on_each_pair's_order": {"agree": 3, "disagree": 0}, "mean_difference": 1.47, "mean_absolute_difference_as_percent_of_the_mean_size": 9.8, "mean_absolute_difference_in_changes_between_members_as_percent_of_their_mean_size": 26.9}, "LC-ωPBE-D3(BJ) against ωB97M-V": {"on_each_member's_sign": {"agree": 3, "disagree": 0}, "on_each_pair's_order": {"agree": 2, "disagree": 0, "too_close_to_tell": 1}, "mean_difference": -0.333, "mean_absolute_difference_as_percent_of_the_mean_size": 8.0, "mean_absolute_difference_in_changes_between_members_as_percent_of_their_mean_size": 61.5}, "CCSD(T) against ωB97M-V": {"on_each_member's_sign": {"agree": 3, "disagree": 0}, "on_each_pair's_order": {"agree": 3, "disagree": 0}, "mean_difference": 1.2, "mean_absolute_difference_as_percent_of_the_mean_size": 8.0, "mean_absolute_difference_in_changes_between_members_as_percent_of_their_mean_size": 26.9}}}, {"quantity": "the product's shortest bond from the centre to that ligand, in Å", "methods_and_checks": ["B3LYP-D4 in C-PCM water, with no outer waters. Each species' form was chosen by ωB97M-V, allowing for outer waters, and so needn't be its lowest without them, or in another method."], "members": [{"member": "n = 1", "note": "In [In(HO₂)(H₂O)₅]²⁺.", "B3LYP-D4": 2.101}, {"member": "n = 2", "note": "In [In(HO₂)₂(H₂O)₅]⁺.", "B3LYP-D4": 2.13}, {"member": "n = 3", "note": "In [In(HO₂)₃(H₂O)₃].", "B3LYP-D4": 2.139}]}]}